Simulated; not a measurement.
{"formula": "CrSnSeF2", "space_group": "P4/mmm", "property": "orbital make-up of the electronic states", "method": {"name": "r²SCAN, with Löwdin's projections of the states", "program": "our DFT code", "known_error": "In our tests on 61 crystals, our DFT code and VASP agreed within 0.05 eV on a centre and 1 point on a share nine times in ten, but another choice of orbitals often changes a share by 10 to 60% of itself, and typically moves a centre by 0.1 eV, or by 0.3 for an early metal's d and 0.7 for a metal's p."}, "notes": ["Our DFT code projects the states on free atoms' orbitals, made orthogonal by Löwdin's method, and our own script averages over energy, so counts and shares are approximate.", "A shell's centre is the mean energy of the middle 80% of its filled states, over all its element's atoms, and its marks are the means around their 10% and 90% points. Its count includes its share of the bonds, so a formally empty shell has one too.", "What a shell has below the lowest energy that is counted, as in the 2s bands of N, O and F, is left out, so its count can be short.", "Energies are from the Fermi level, and states are counted down to −12 eV, or −17 for Sn 5s. A shell may have gaps between its marks, so its centre is a mean and needn't be a level. Weight in a distant band can pull a mark far out, and the centre too.", "Densities of states are of both spins, and are converged to about 5%, except beside narrow peaks and in dips. Those at the Fermi level are averaged over about 0.1 eV, so beside a steep edge they take in its tail.", "The rest of the states lies in shells that aren't named, such as most elements' outer s, or in no orbital, as between the atoms. Most metals' empty p shells aren't projected on, so their neighbours' counts and shares take in part of that weight.", "These states are calculated without spin–orbit coupling, which would split Se 4p and Sn 5p.", "The remaining notes are on the crystal's structure and ground state.", "Without a U, r²SCAN can turn an insulating oxide or halide with moments into a metal.", "r²SCAN can give a metal moments that are too large, or that the real one lacks, and can choose the wrong order."], "caution": "The crystal's structure or ground state is in some doubt; see the notes after the results.", "values": {"filled_shells": {"Cr 3d": {"electrons_per_atom": 4.3, "centre_eV": -2.6, "lower_mark_eV": -6.9, "upper_mark_eV": -1.0}, "Sn 5s": {"electrons_per_atom": 1.9, "centre_eV": -6.76, "lower_mark_eV": -9.6, "upper_mark_eV": -1.7}, "Sn 5p": {"electrons_per_atom": 1.3, "centre_eV": -3.77, "lower_mark_eV": -6.8, "upper_mark_eV": -0.6}, "Se 4p": {"electrons_per_atom": 4.6, "centre_eV": -4.14, "lower_mark_eV": -7.5, "upper_mark_eV": -1.6}, "F 2p": {"electrons_per_atom": 5.7, "centre_eV": -6.6, "lower_mark_eV": -7.9, "upper_mark_eV": -5.2}}, "states_at_the_fermi_level_per_eV_per_atom": 0.18, "mean_states_per_eV_per_atom_in_ranges_from_the_fermi_level": {"−1.5 to 0 eV": 0.23, "−0.3 to 0 eV": 0.15, "0 to 0.3 eV": 0.26, "0 to 1.5 eV": 0.45}, "shares_at_the_fermi_level_percent": {"Cr 3d": 53, "Sn 5p": 30, "Se 4p": 6, "F 2p": 5, "Sn 5s": 1, "the rest": 6}, "states_at_the_fermi_level_per_eV_per_atom_of_its_element": {"Cr 3d": 0.47, "Sn 5s": 0.006, "Sn 5p": 0.27, "Se 4p": 0.052, "F 2p": 0.021}}, "structure": {"cell": {"a": 4.074, "c": 5.457}, "sites": [["Cr", "1a", 0, 0, 0], ["Sn", "1d", 0.5, 0.5, 0.5], ["Se", "1b", 0, 0, 0.5], ["F", "2f", 0, 0.5, 0]], "relaxed_in": "r²SCAN", "starting_structure": "a calculated one from the Alexandria database"}, "ground_state": {"method": "r²SCAN", "program": "our DFT code", "energy_above_hull_meV_per_atom": 237, "magnetic_order": "ferromagnetic"}, "notes_on_the_results": {"notes": ["Within 1.5 eV of the Fermi level the density of states, per eV and atom and averaged over about 0.1 eV, is highest (0.56) at +0.55 eV. Within 1.5 eV of the Fermi level it is lowest (0.14) at −0.30 eV.", "The remaining notes are on the crystal's structure and ground state.", "The Cr ions lie on a symmetry axis and, by a rough count from the net moment, may have their d level partly filled, and no run started from a Jahn–Teller distortion that alternates from ion to ion. So r²SCAN could have missed a gap that needs such a distortion, or an order of the orbitals or charges."]}, "run_times": {"this_property": ["Our DFT code, r²SCAN single point with density of states (5 atoms, 567 k-points, 3,072-point k-mesh for the density of states, spin-polarised): 19 s on 16 vCPUs (AMD EPYC)."]}}